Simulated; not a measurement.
{"material": "amorphous Ti₆₁Al₃₉ oxide", "nominal_atomic_percent": {"Al": 13.9, "O": 64.35, "Ti": 21.75}, "how_its_cells_were_made": "The learned potential PET-MAD-S 1.6 cooled 6 melts of about 101 atoms (starting temperature 2800 to 3400 K) at 61 to 75 K/ps, with its pressure corrected to DFT's, to 45% of their starting temperature, and then to 300 K in a few ps. VASP, in r²SCAN+rVV10 without spin, then relaxed each glass's atoms and volume at 0 K. Springs kept the hot anions from pairing. So fast a quench leaves more disorder than a real glass has, and the composition may really crystallise or unmix.", "cell": "Number 3 of 6. One cell's values scatter about the glass's.", "atoms_in_the_cell": {"Al": 14, "O": 65, "Ti": 22}, "structure": {"method": "A learned potential's quench, last relaxed in r²SCAN+rVV10 by our DFT code.", "cubic_cell_side_angstrom": 10.387, "positions_angstrom": {"Al": [[9.7, 1.66, 1.15], [2.56, 6.82, 9.33], [4.85, 0.36, 6.7], [7.83, 1.5, 5.95], [5.89, 0.92, 3.97], [4.01, 1.24, 1.55], [9.51, 9.62, 10.27], [4.25, 8.48, 4.78], [6.98, 9.78, 8.4], [5.32, 1.77, 9.59], [6.73, 6.46, 9.05], [4.36, 4.66, 10.05], [4.74, 3.72, 2.42], [0.3, 5.86, 2.51]], "O": [[7.26, 5.42, 0.1], [4.48, 5.35, 1.42], [5.59, 0.65, 0.73], [6.49, 5.58, 7.46], [1.18, 4.49, 3.15], [4.49, 3.21, 8.77], [0.78, 9.65, 3.47], [9.75, 1.12, 9.77], [7.71, 9.77, 9.97], [4.17, 4.39, 3.95], [8.01, 6.98, 5.88], [0.05, 8.4, 6.24], [9.74, 9.0, 8.54], [8.86, 5.79, 2.28], [6.39, 8.1, 8.3], [1.21, 7.39, 2.6], [1.27, 0.36, 5.76], [1.87, 6.2, 5.22], [2.47, 8.67, 4.93], [6.59, 4.04, 2.45], [2.76, 7.87, 0.35], [3.82, 4.74, 6.84], [6.19, 0.93, 5.73], [9.82, 3.43, 4.72], [6.5, 6.94, 3.27], [5.57, 0.49, 8.34], [4.72, 6.85, 5.44], [4.84, 9.0, 6.45], [7.64, 4.9, 4.65], [8.62, 3.02, 1.52], [8.55, 6.63, 8.89], [10.37, 1.59, 2.81], [7.47, 2.15, 4.14], [4.96, 6.17, 9.29], [10.23, 1.79, 7.2], [10.08, 6.28, 4.27], [3.13, 2.89, 1.78], [7.97, 3.07, 6.89], [9.63, 3.83, 9.16], [8.19, 0.42, 7.47], [0.85, 2.63, 0.72], [9.24, 0.65, 5.14], [0.86, 6.72, 8.75], [5.28, 3.23, 0.55], [3.62, 1.61, 6.71], [5.0, 1.94, 2.89], [9.81, 5.42, 6.8], [6.93, 10.13, 3.12], [9.39, 7.97, 0.68], [4.31, 10.31, 4.45], [3.24, 7.49, 7.87], [1.57, 3.57, 6.14], [2.62, 5.05, 9.71], [0.36, 5.44, 0.71], [4.04, 7.93, 3.03], [3.38, 1.11, 10.19], [0.9, 9.92, 0.51], [2.91, 0.0, 2.27], [7.19, 2.42, 9.55], [9.07, 8.47, 3.77], [8.85, 0.08, 1.56], [6.04, 8.2, 0.95], [1.76, 2.75, 8.75], [1.47, 10.37, 8.24], [2.11, 1.98, 4.17]], "Ti": [[8.12, 6.83, 4.05], [7.12, 3.69, 0.65], [3.59, 5.42, 5.21], [3.18, 3.12, 7.48], [1.53, 2.82, 2.62], [0.95, 4.05, 9.87], [9.93, 7.26, 7.76], [6.83, 9.82, 1.26], [1.64, 0.99, 9.67], [9.31, 10.25, 3.43], [9.09, 6.3, 0.38], [0.56, 2.08, 5.51], [2.44, 0.12, 4.24], [0.49, 4.92, 5.39], [4.88, 7.27, 7.35], [0.78, 7.95, 4.5], [1.99, 8.82, 1.61], [10.33, 10.19, 7.15], [7.88, 5.17, 6.46], [5.18, 7.0, 2.04], [8.77, 2.36, 8.47], [8.13, 3.59, 3.41]]}}, "density": {"method": "The volume that VASP's r²SCAN+rVV10 gave after the learned potential's quench.", "known_error": "It was 4% from the measured density (root mean square) in 45 oxide glasses and dense films.", "g_per_cm3": 3.66}, "thermal_conductivity": {"method": "Calculated by the harmonic theory of Allen and Feldman, in r²SCAN+rVV10 without spin, by our plane-wave PAW DFT code. That relaxed the cell's atoms again at its volume, to 0.003 eV/Å, and found its force constants by perturbation theory, at 500 eV and Γ. They were interpolated to 4×4×4 wavevectors, with the long-ranged forces of the Born charges. A mode's diffusivity sums its couplings to the others by the heat flux, and we gave that sum's delta function a Gaussian's standard deviation of 1.3 meV, which is four spacings of the lower half of the modes. The modes have Bose–Einstein statistics, and the structure is frozen at every temperature. Anharmonicity, the long free paths of sound waves, any electrons' heat and a film's interfaces are left out.", "known_error": "It usually reads low, and it failed its check on films. For about 55 bulk oxide glasses at room temperature, it gave a median 0.8 of the measured value, and 0.65 to 1.1 for eight in ten. About a quarter of those were measured as diffusivities, which we multiplied by our own heat capacities. For 19 oxide and nitride films the median was 0.8 too, but that range was 0.5 to 1.6, and it predicted the changes between one laboratory's films no better than assuming none. In–Zn and In–Ga–Zn oxides read 0.45 to 0.75, and no oxide of Hf or Zr could be checked. Other temperatures are nearly unchecked, and the cold values can be much lower still, as Si₃N₄'s was at 100 K.", "cautions": ["Some of these results are doubtful; see the notes after them."], "at_300_k_w_per_m_k": 1.36, "along_x_y_and_z_at_300_k_w_per_m_k": [1.32, 1.35, 1.4], "by_temperature_w_per_m_k": {"100 K": 0.579, "150 K": 0.865, "200 K": 1.08, "250 K": 1.24, "300 K": 1.36, "400 K": 1.5, "500 K": 1.59, "600 K": 1.64}, "notes_on_the_results": {"cautions": ["In this cell, some interpolated modes away from Γ are imaginary, and are left out.", "In this cell, halving or doubling the Gaussian changes the value at 100 K by 16%."]}}, "dielectric_response": {"method": "Perturbation theory in r²SCAN+rVV10 by our DFT code, on a shifted 2×2×2 mesh, with the ions' part from the harmonic modes at Γ. One soft mode can dominate that part in a cell.", "known_error": "These weren't themselves checked against measurements. In 356 oxide cells both constants were a median 2% above those of a method in VASP, whose static constant erred by about 25% against measured oxides. That one was 1.6 to 1.8 times too high for five of nine films with much La or Zr, and only 0.4 to 0.6 of the four highest measured constants, those of Nb₂O₅, SrTa₂O₆, LaLuO₃ and a bismuth borate.", "electronic_dielectric_constant": 4.47, "static_dielectric_constant": 22.1, "mean_born_charges_e": {"Al": 3.33, "O": -2.33, "Ti": 4.76}}, "run_times": ["r²SCAN+rVV10 relaxation, perturbation theory with a field and Allen–Feldman sums in our DFT code (101 atoms): 540 s on 16 vCPUs (AMD EPYC)."]}